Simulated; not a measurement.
{"formula": "CdIn2O4", "space_group": "Fd-3m", "property": "relaxed structure and ground state", "method": {"name": "r²SCAN", "program": "VASP 6.6.1", "in_general": "The crystal is relaxed with density functional theory in VASP, a plane-wave PAW code, using r²SCAN, a meta-GGA functional, with spin. DFT starts from a learned potential's guess (PET-MAD or PET-OMat) where that lies near the starting structure, and from the starting structure too where the guess goes far. A few collinear magnetic orders are tried wherever a moment survives, and the relaxation keeps the starting symmetry unless such an order lowers it. All this is at 0 K, for perfectly ordered crystals, without zero-point energy, spin–orbit coupling, a Hubbard U or long-range dispersion forces. VASP gives the energies, forces and stresses, and our own optimiser moves the atoms and the cell, with the stress corrected for the finite cutoff.", "caveats": ["It is calculated as a normal spinel, with all the Cd on the tetrahedral sites. Real samples can be partly inverted."]}, "structure": {"origin_choice": 2, "cell": {"a": 9.2}, "sites": [["Cd", "8a", 0.125, 0.125, 0.125], ["In", "16d", 0.5, 0.5, 0.5], ["O", "32e", 0.2631, 0.2631, 0.2631]], "relaxed_in": "r²SCAN", "starting_structure": "a measured one from the Crystallography Open Database", "before_relaxation": {"space_group": "Fd-3m", "origin_choice": 2, "cell": {"a": 9.166}, "sites": [["Cd", "8a", 0.125, 0.125, 0.125], ["In", "16d", 0.5, 0.5, 0.5], ["O", "32e", 0.26, 0.26, 0.26]]}}, "values": {"volume_Å3_per_atom": 13.9, "density_g_per_cm3": 6.93, "formation_energy_eV_per_atom": -1.701, "cohesive_energy_eV_per_atom": 4.14, "band_gap_eV": 1.56, "least_direct_gap_eV": 1.63, "magnetic_order": "none"}, "measured": ["Measured at an unlisted temperature: a = 9.166 Å (Zeitschrift für Kristallographie 140, 410, 1974; COD 8104161). The relaxed volume is 1.1% larger. In the measured cell, the relaxed fractional coordinates put every atom within 0.05 Å of its measured place."], "notes_on_the_results": {"notes": ["Relaxed CdIn₂O₄: space group Fd-3m, 14 atoms in the primitive cell, 13.90 Å³ per atom, 6.93 g/cm³", "Neighbours: Cd has 4 O at 2.20 Å [CdO₄ tetrahedron]. In has 6 O at 2.19 Å [InO₆ octahedron, angles 84 to 96°]. O has 3 In at 2.19 Å and 1 Cd at 2.20 Å. The shortest In–In distance is 3.25 Å, Cd–In 3.81 Å and Cd–Cd 3.98 Å.", "Formation energy: −1.701 eV per atom, from hcp Cd (space group P6_3/mmc), tetragonal In (space group I4/mmm) and O₂ molecules.", "Magnetism: no moments survive from a start with parallel spins.", "Band gap (r²SCAN): 1.56 eV, indirect, from L to Γ. The least direct gap is 1.63 eV, at Γ."]}, "run_times": {"this_calculation": ["VASP, r²SCAN single point, 2 runs (14 atoms): 3.2 min (3×3×3 k-mesh, spin-polarised, light settings) and 4.6 min (5×5×5 k-mesh) on 4 vCPUs (AMD EPYC).", "The learned potential PET-OMat, finite-difference Hessian to precondition DFT's relaxation (14 atoms): 13 s on 4 vCPUs (AMD EPYC).", "VASP, r²SCAN relaxation (14 atoms, 3×3×3 k-mesh, 2 steps): 4.5 min on 4 vCPUs (AMD EPYC).", "VASP, r²SCAN single point with band energies (14 atoms, 4×4×4 k-mesh, bands at 49 k-points): 12 min on 4 vCPUs (AMD EPYC).", "Together these used 98 vCPU-minutes."]}}